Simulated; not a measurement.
{"material": "amorphous SiO₂/largely crystalline HfO₂ with an oxide layer of 50% Ba and 50% Nb", "family": "dipole layers between amorphous silica and largely crystalline hafnia", "design": {"dopant": "Ba", "codopant": "Nb", "share": 50}, "added_cations_1e14_per_cm2": {"Ba": 3.63, "Nb": 3.63}, "method": "Learned potentials made this structure. NEP89 quenched the two films, and PET-MAD relaxed them, and then, with every mass set to 25 u, melted the middle of the stack at 5000 K, held it at 3200 K for 4.5 ps, cooled it to 1400 K in 9 ps and then to 100 K, and relaxed it. r²SCAN at 500 eV (PAW, Γ point, dipole correction) then relaxed it for up to 12 steps, towards 0.12 eV/Å. Atoms tagged 0 stayed where the potentials put them, and those tagged 2 moved as one body. The undoped stacks' and crystalline oxides' values were calculated beforehand in the DFT code, with the same PAW files. A threshold shift is the vacuum step of a blank, which is the same stack with a layer of HfO₂, less this stack's.", "check_against_measurements": "This method missed its check: for six elements, differences between mean shifts were 0.32 V off, where 0.25 was allowed and predicting no change gives 0.44. That supports a large change's direction, and not its size. The other quantities are unchecked. No measured shift was compared for Ba. No measured shift was compared for Nb.", "limits": "There is no silicon channel, gate metal or fixed charge, and the layer was put at the interface by hand. The potentials have no explicit long-range electrostatics. PET-MAD's energies favour large dipoles more than r²SCAN's do, so it probably exaggerates differences between layers. The slab's free faces can set its gap. The melt's height is fixed by an assumed volume for each oxide, which the added thickness mostly repeats.", "note": "This is one small glass. Its step scatters from glass to glass by 0.6 to 1.2 V, depending on the layer, so only the mean of many is a prediction. A state's shares are as the DFT code divides it among the atoms, and another division would give other shares.", "zero_of_the_shifts": "The blank only adds HfO₂ to HfO₂, which should shift nothing, yet its vacuum step lies 0.26 ± 0.05 V from that of the stack with no layer, for an unknown cause. So the zero of these shifts is unsure by about that much, and those from the blank were mostly more negative than the measured ones.", "threshold_shift_of_all_cells_V": {"mean": -0.804, "standard_error": 0.074, "cells": 128, "mean_from_the_stack_with_no_layer": -0.539}, "r2SCAN": {"vacuum_step_hafnia_less_silica_eV": -0.672, "slab_gap_eV": 3.478, "highest_filled_state_shares": {"O": 0.95, "Si": 0.0, "Hf": 0.03, "Ba": 0.01, "Nb": 0.01}, "lowest_empty_state_shares": {"O": 0.32, "Si": 0.0, "Hf": 0.05, "Ba": 0.0, "Nb": 0.62}, "threshold_shift_V": -0.953, "largest_force_left_eV_per_angstrom": 0.097, "dopants": {"Ba": {"effective_coordination_number": 6.65, "oxygen_bond_angstrom": 2.764, "share_of_its_oxygens_on_Si": 0.43, "share_of_its_oxygens_on_Hf": 0.52}, "Nb": {"effective_coordination_number": 4.69, "oxygen_bond_angstrom": 1.928, "share_of_its_oxygens_on_Si": 0.05, "share_of_its_oxygens_on_Hf": 0.79}}, "Si_O_Si_bridges": 45, "oxygens_on_one_Si": 6, "O_O_bonds": 0}, "structure_from_the_learned_potentials": {"cell_angstrom": [10.5, 10.5, 30.0], "elements": "O Si O O O O O O O O O O O Si Si Si O O Si Si O O O O Si Si O Si Si O Si O Si O O O O Si O Si Si O O O Si O O O O O Si O O O O O O O Si O Si O Si O O Si Si Si Si O O O O Hf O O O Hf O O O Hf O O Hf O O Hf Hf O O Hf O O O O Hf O O O O Hf Hf O Hf O Hf Hf O Hf O O O Hf O O Hf O O Hf O O O Hf Hf O Hf O O O O Hf Hf O O Hf O O O O O Hf O O O O Ba O O O Ba Ba O Ba Nb Nb O O O O O Nb Nb O O O", "tags": "1001100011101111001100100000111001101100011111010110100111100001110011001211212221112211222111111221212222212112122211212211211122122112211122211111111111111111111111", "positions_angstrom": [[9.329, 9.727, 12.765], [8.002, 7.991, 6.169], [7.133, 3.147, 7.54], [8.161, 6.296, 9.432], [3.371, 8.008, 10.039], [8.863, 3.274, 5.632], [6.727, 7.056, 5.782], [1.797, 2.548, 8.619], [9.873, 7.17, 12.276], [5.654, 4.881, 12.435], [6.383, 4.249, 9.985], [3.029, 1.208, 6.705], [0.894, 9.097, 11.402], [8.521, 0.604, 13.23], [9.518, 3.296, 11.902], [5.002, 6.246, 11.779], [7.755, 9.486, 5.507], [6.931, 1.698, 5.283], [6.395, 3.752, 11.528], [4.599, 8.363, 14.191], [6.109, 5.636, 7.915], [7.339, 0.576, 7.643], [10.252, 3.124, 10.473], [2.779, 5.827, 8.521], [5.842, 5.8, 6.328], [6.678, 1.872, 8.41], [9.803, 2.257, 8.088], [6.895, 0.259, 6.085], [3.952, 9.533, 9.841], [3.356, 7.683, 15.04], [0.564, 6.028, 12.246], [10.271, 7.116, 8.3], [10.006, 3.238, 6.769], [1.553, 0.94, 12.42], [5.518, 2.342, 11.671], [5.298, 10.439, 6.087], [7.948, 3.706, 11.927], [6.216, 0.908, 11.12], [10.113, 4.796, 7.215], [2.876, 5.554, 6.921], [8.895, 7.682, 8.958], [7.112, 1.598, 9.935], [4.187, 9.895, 13.925], [5.289, 10.166, 10.623], [9.84, 8.661, 11.646], [10.367, 4.547, 12.529], [8.03, 8.326, 7.754], [3.656, 5.652, 11.083], [1.516, 6.285, 6.336], [8.183, 0.725, 14.767], [1.408, 0.127, 11.082], [4.183, 9.732, 8.253], [7.186, 0.468, 12.299], [0.881, 2.665, 6.12], [4.234, 6.1, 6.197], [9.054, 8.67, 10.226], [4.797, 7.424, 12.831], [2.829, 0.052, 10.333], [2.718, 6.476, 10.032], [3.01, 3.944, 6.727], [10.464, 6.344, 6.876], [6.355, 4.455, 5.513], [4.367, 0.51, 7.29], [1.26, 6.241, 10.753], [0.378, 0.692, 9.951], [6.645, 5.756, 9.422], [2.219, 2.569, 7.039], [7.271, 3.165, 5.927], [0.342, 2.164, 9.309], [5.904, 6.737, 10.5], [9.401, 7.14, 5.87], [5.075, 1.674, 8.193], [8.304, 6.913, 16.481], [9.126, 10.082, 24.289], [4.815, 8.512, 17.492], [0.415, 7.393, 21.1], [5.626, 8.618, 22.896], [9.043, 6.086, 20.471], [2.126, 0.841, 22.709], [2.127, 3.367, 22.897], [7.377, 0.876, 24.665], [6.354, 7.042, 16.707], [0.206, 4.895, 20.844], [6.11, 6.455, 18.59], [7.376, 7.5, 23.185], [3.875, 6.126, 24.657], [2.657, 9.972, 16.685], [2.163, 5.94, 15.414], [2.127, 10.084, 24.29], [3.878, 8.934, 24.717], [9.124, 0.836, 22.706], [5.883, 0.353, 20.68], [1.08, 7.653, 16.439], [7.529, 4.724, 20.383], [8.914, 2.215, 19.095], [7.364, 7.193, 21.097], [7.046, 3.114, 19.236], [3.877, 0.876, 24.66], [2.127, 8.617, 22.898], [0.406, 5.112, 15.981], [5.627, 6.093, 22.704], [1.96, 5.97, 20.543], [3.876, 2.251, 23.19], [9.126, 3.362, 22.901], [5.627, 4.835, 24.286], [7.373, 3.686, 24.715], [3.875, 7.502, 23.187], [0.182, 3.404, 19.435], [7.375, 8.934, 24.712], [0.376, 8.606, 19.385], [3.857, 6.684, 20.851], [0.378, 3.683, 24.715], [5.128, 4.076, 19.838], [5.627, 10.085, 24.289], [9.128, 8.613, 22.897], [0.374, 6.124, 24.665], [9.136, 0.794, 20.61], [2.372, 9.042, 19.173], [9.13, 6.086, 22.704], [2.513, 0.139, 20.691], [2.121, 6.09, 22.707], [3.877, 3.685, 24.715], [2.315, 4.066, 19.659], [10.049, 6.428, 17.242], [0.376, 7.496, 23.191], [9.275, 7.484, 18.973], [5.791, 6.041, 20.449], [3.348, 4.322, 15.158], [0.377, 8.933, 24.717], [7.376, 6.127, 24.657], [5.402, 2.55, 14.877], [2.126, 4.834, 24.288], [7.375, 2.249, 23.191], [3.799, 1.878, 21.064], [1.348, 6.782, 18.81], [0.377, 2.248, 23.189], [5.626, 3.368, 22.895], [0.383, 10.094, 20.726], [7.328, 1.967, 21.102], [0.247, 2.152, 21.025], [5.629, 0.842, 22.708], [9.127, 4.833, 24.289], [0.374, 0.874, 24.661], [0.838, 1.125, 15.563], [7.623, 10.044, 20.211], [9.539, 4.89, 18.554], [5.813, 0.253, 16.074], [6.682, 3.36, 17.28], [5.864, 5.461, 15.676], [3.953, 2.92, 17.451], [9.343, 2.91, 15.866], [1.444, 9.42, 14.285], [5.61, 1.557, 19.105], [3.292, 2.453, 13.299], [5.05, 3.831, 16.087], [3.02, 8.114, 17.487], [5.961, 8.292, 15.092], [0.769, 2.583, 17.715], [9.454, 1.938, 12.811], [1.573, 6.282, 13.464], [4.238, 9.755, 20.842], [1.328, 0.764, 17.283], [3.764, 2.853, 19.321], [0.001, 10.192, 18.025], [2.545, 1.229, 18.991], [3.3, 6.288, 17.156]]}, "structure_after_r2SCAN": {"cell_angstrom": [10.5, 10.5, 30.0], "elements": "O Si O O O O O O O O O O O Si Si Si O O Si Si O O O O Si Si O Si Si O Si O Si O O O O Si O Si Si O O O Si O O O O O Si O O O O O O O Si O Si O Si O O Si Si Si Si O O O O Hf O O O Hf O O O Hf O O Hf O O Hf Hf O O Hf O O O O Hf O O O O Hf Hf O Hf O Hf Hf O Hf O O O Hf O O Hf O O Hf O O O Hf Hf O Hf O O O O Hf Hf O O Hf O O O O O Hf O O O O Ba O O O Ba Ba O Ba Nb Nb O O O O O Nb Nb O O O", "tags": "1001100011101111001100100000111001101100011111010110100111100001110011001211212221112211222111111221212222212112122211212211211122122112211122211111111111111111111111", "positions_angstrom": [[9.45, 9.702, 12.728], [8.002, 7.991, 6.169], [7.133, 3.147, 7.54], [8.206, 6.259, 9.391], [3.42, 8.01, 10.041], [8.863, 3.274, 5.632], [6.727, 7.056, 5.782], [1.797, 2.548, 8.619], [10.01, 7.158, 12.319], [5.743, 4.889, 12.41], [6.448, 4.216, 9.978], [3.029, 1.208, 6.705], [0.95, 9.042, 11.275], [8.648, 0.574, 13.182], [9.59, 3.308, 11.899], [5.089, 6.234, 11.736], [7.755, 9.486, 5.507], [6.931, 1.698, 5.283], [6.464, 3.733, 11.531], [4.864, 8.373, 14.116], [6.109, 5.636, 7.915], [7.339, 0.576, 7.643], [10.295, 3.164, 10.453], [2.779, 5.827, 8.521], [5.842, 5.8, 6.328], [6.678, 1.872, 8.41], [9.803, 2.257, 8.088], [6.895, 0.259, 6.085], [3.994, 9.537, 9.845], [3.654, 7.669, 15.005], [0.685, 5.999, 12.252], [10.271, 7.116, 8.3], [10.006, 3.238, 6.769], [1.591, 0.813, 12.442], [5.602, 2.314, 11.681], [5.298, 10.439, 6.087], [8.021, 3.704, 11.927], [6.295, 0.89, 11.116], [10.113, 4.796, 7.215], [2.876, 5.554, 6.921], [8.895, 7.682, 8.958], [7.157, 1.584, 9.914], [4.428, 9.901, 13.849], [5.337, 10.164, 10.622], [9.918, 8.617, 11.62], [10.455, 4.542, 12.54], [8.03, 8.326, 7.754], [3.738, 5.654, 11.048], [1.516, 6.285, 6.336], [8.353, 0.666, 14.727], [1.442, 0.095, 11.055], [4.183, 9.732, 8.253], [7.307, 0.436, 12.254], [0.881, 2.665, 6.12], [4.234, 6.1, 6.197], [9.049, 8.625, 10.25], [4.918, 7.442, 12.754], [2.871, 0.069, 10.314], [2.776, 6.474, 10.028], [3.01, 3.944, 6.727], [10.464, 6.344, 6.876], [6.355, 4.455, 5.513], [4.367, 0.51, 7.29], [1.324, 6.211, 10.741], [0.396, 0.711, 9.966], [6.692, 5.721, 9.403], [2.219, 2.569, 7.039], [7.271, 3.165, 5.927], [0.35, 2.173, 9.305], [5.974, 6.731, 10.456], [9.401, 7.14, 5.87], [5.075, 1.674, 8.193], [8.686, 6.76, 16.262], [9.498, 9.819, 24.064], [5.221, 8.448, 17.346], [0.774, 7.13, 20.892], [5.997, 8.356, 22.671], [9.401, 5.853, 20.268], [2.497, 0.579, 22.484], [2.498, 3.104, 22.672], [7.748, 0.613, 24.44], [6.754, 6.954, 16.511], [0.563, 4.623, 20.652], [6.467, 6.296, 18.36], [7.746, 7.237, 22.96], [4.246, 5.864, 24.432], [2.951, 9.887, 16.49], [2.504, 5.795, 15.301], [2.498, 9.821, 24.065], [4.249, 8.672, 24.492], [9.496, 0.573, 22.481], [6.246, 0.117, 20.465], [1.377, 7.489, 16.325], [7.873, 4.498, 20.185], [9.276, 1.994, 18.871], [7.727, 6.949, 20.875], [7.414, 2.898, 19.054], [4.248, 0.613, 24.436], [2.498, 8.354, 22.673], [0.806, 4.91, 15.847], [5.998, 5.83, 22.479], [2.319, 5.7, 20.326], [4.247, 1.988, 22.965], [9.497, 3.099, 22.676], [5.998, 4.573, 24.061], [7.744, 3.423, 24.491], [4.246, 7.24, 22.962], [0.536, 3.179, 19.234], [7.746, 8.671, 24.487], [0.735, 8.344, 19.215], [4.212, 6.445, 20.635], [0.749, 3.42, 24.491], [5.482, 3.858, 19.6], [5.998, 9.822, 24.064], [9.499, 8.35, 22.673], [0.745, 5.861, 24.441], [9.526, 0.523, 20.36], [2.708, 8.798, 18.939], [9.501, 5.823, 22.48], [2.861, -0.092, 20.484], [2.492, 5.828, 22.482], [4.248, 3.423, 24.49], [2.689, 3.819, 19.442], [10.4, 6.222, 17.09], [0.747, 7.234, 22.966], [9.602, 7.281, 18.785], [6.142, 5.82, 20.215], [3.699, 4.203, 15.016], [0.748, 8.67, 24.492], [7.747, 5.864, 24.432], [5.824, 2.493, 14.68], [2.497, 4.572, 24.064], [7.746, 1.986, 22.966], [4.185, 1.636, 20.835], [1.597, 6.461, 18.637], [0.748, 1.985, 22.965], [5.997, 3.106, 22.67], [0.76, 9.802, 20.594], [7.697, 1.719, 20.869], [0.632, 1.875, 20.777], [6.0, 0.58, 22.483], [9.498, 4.571, 24.064], [0.745, 0.611, 24.436], [0.933, 0.835, 15.444], [7.984, 9.798, 20.011], [9.854, 4.654, 18.36], [6.136, 0.242, 16.09], [7.049, 3.201, 17.098], [6.234, 5.377, 15.499], [4.346, 2.704, 17.208], [9.601, 2.803, 15.763], [1.563, 9.16, 14.173], [5.974, 1.323, 18.869], [3.51, 1.971, 13.482], [5.44, 3.734, 15.898], [3.444, 8.036, 17.247], [6.259, 8.259, 14.942], [1.158, 2.41, 17.487], [9.55, 1.927, 12.769], [1.766, 6.255, 13.41], [4.59, 9.528, 20.598], [1.554, 0.56, 17.137], [4.13, 2.6, 19.083], [0.239, 10.065, 18.032], [2.875, 1.012, 18.791], [3.674, 6.193, 17.011]]}, "run_times": ["melt and quench of 2 cells with the learned potential PET-MAD, 64 runs (166 atoms): 2,887 to 5,037 s each on 4 vCPUs (AMD EPYC, Intel Xeon).", "r²SCAN relaxation, 128 runs (166 atoms): 111 to 1,310 s each on 16 vCPUs (AMD EPYC, Intel Xeon).", "HSE06 single point, 4 runs (166 atoms): 377 to 458 s each on 16 vCPUs (AMD EPYC)."]}